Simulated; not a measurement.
{"compound": "Ta(C5Me5)(CH2tBu)2(NtBu)", "formula": "C24H46NTa", "g_per_mol": 529.6, "ligands_with_charges_guessed_from_their_bond_lengths": {"C5Me5": "Cc1c(C)c(C)[c-](C)c1C, bound by 5 C", "CH2tBu": "CC(C)(C)[CH2-], bound by 1 C", "NtBu": "CC(C)(C)[N-2], bound by 1 N"}, "crystal": "The start is a measured structure (at 150 K, Cole et al., 2011, doi:10.1107/S0108768111029259; COD 2104983). As it's used here, it's in P2_1/c and is made of molecules, with 4 C24H46NTa in a primitive cell.", "method": "Plane-wave PAW DFT in VASP 6.6.1, at 520 eV, without spin–orbit coupling. rev-vdW-DF2 relaxed the crystal, with its cell and in its starting symmetry unless a mode at Γ proved clearly unstable, and the free molecule. r²SCAN-D4, r²SCAN+rVV10 and, in all but the dearest crystals, PBE0-D4 are single points on those structures. The compound is taken to stay this crystal and to evaporate whole: melting, other crystal forms, the loss of a ligand and decomposition weren't calculated, so a value doesn't show that it can be sublimed. Each molecule is in a cube that keeps it over 9 Å from its images, with a dipole correction. The crystal's k-mesh is 2×1×1 for its energies, in a primitive cell of 9.0×16.1×16.7 Å, and repeats over at least 10.5 Å for its relaxation. PBE0's exact exchange is cut off at 7 Å in both phases. No larger or smaller molecule was tried in the vapour. Its vibrations weren't calculated, so it has no vapour pressure, and the crystal's stability is untested.", "known_errors": ["In a check against measurements, rev-vdW-DF2 met our marks for enthalpies and temperatures, but missed our mark for changes between like compounds. They're mostly halides, carbonyls, cyclopentadienyls and β-diketonates, with no amide or alkoxide. Some vibrations, single points and gases' shapes were redone after its first scores.", "On 69 measured crystals the enthalpy's mean error was 13% in rev-vdW-DF2, 13% in r²SCAN-D4, 19% in r²SCAN+rVV10 and 11% in PBE0-D4, with biases of +8%, +3%, +17% and +3%. Part of that is the measurements', as two of one compound differ by 13% on average, in the 39 that have several. In rev-vdW-DF2 the change between 92 like pairs was off by 14 kJ/mol (81% of its mean size), with the right sign in 40 of the 53 changes of 10 kJ/mol or more.", "On 29, the kelvins at which a measured pressure is reached were off by 8%, 12%, 8% and 12%, in that order of methods, and the pressures by a mean 1.0, 1.6, 1.0 and 1.7 powers of ten. For the 16 metal-organics, hypothetical packings included, log10 of the calculated pressure over the measured one averaged +1.2, +1.9, +0.1 and +2.4, and 9 M(acac)3's entropies of sublimation were 12 to 20% too high, which r²SCAN+rVV10's high enthalpies offset.", "Hypothetical packings were off by 24% in 25 enthalpies and 15% in 6 temperatures, in rev-vdW-DF2. The worst temperature, ZrBr4's, was off by -44%.", "A second DFT program, our DFT code, repeated 44 early crystals' static energies on the same structures. It differed by a mean 1.5% in r²SCAN+rVV10, but was always lower in rev-vdW-DF2: by 4 to 7% for compounds with carbon, and by up to 18% for halides.", "In small crystals, 680 eV (six tested) or finer grids (five) moved the static energies by 0.6% at most. Another 3 Å on the least vacuum and the mesh's least repeat (eleven) moved them by up to 0.3%, or 2% in SbI3. A larger cell for the vibrations moved six crystals' entropies by up to 1.6%, and their lowest optical modes by up to 7%, but in 39 whose first cell had forces of over 0.04 eV/Å it moved the entropy by up to 6%, and in 17 of those a low mode by 10 to 58%. ", "For a random 30 early molecules of over 35 atoms, a longer search of the gas's shapes, from another seed, gained at most 0.6 kJ/mol (0.3% of the static energy). "], "spin": {"net_unpaired_electrons": "0", "about": "No other spin of the crystal's own molecule was calculated."}, "sublimation": [{"change": "Ta(C5Me5)(CH2tBu)2(NtBu), crystal → Ta(C5Me5)(CH2tBu)2(NtBu), gas", "static_energy_kJ_per_mol": {"rev-vdW-DF2": 139.3, "r²SCAN-D4": 117.6, "r²SCAN+rVV10": 142.7, "PBE0-D4": 109.1, "range": "33.6 kJ/mol, 26% of their mean size"}, "enthalpy_at_298_K_kJ_per_mol_guessed_as_2RT_less": {"rev-vdW-DF2": 134.4, "r²SCAN-D4": 112.6, "r²SCAN+rVV10": 137.8, "PBE0-D4": 104.1, "range": "33.7 kJ/mol, 28% of their mean size"}}], "parts_of_the_first_static_energy_kJ_per_mol": {"parting_the_rigid_molecules_in_rev-vdW-DF2": 142.6, "their_relaxing_in_the_gas_in_rev-vdW-DF2": -3.3, "the_D4_term_of_r²SCAN-D4": 85.0, "the_D4_term_of_PBE0-D4": 131.5}, "in_rev-vdW-DF2": {"mean_bonds_Å": {"measured": {"Ta–N": 1.788, "Ta–C": 2.407}, "relaxed_crystal": {"Ta–N": 1.804, "Ta–C": 2.412}, "gas": {"Ta–N": 1.802, "Ta–C": 2.413}}, "crystal": {"density_g_per_cm3": 1.475, "short_contacts_between_molecules_Å": {"C···H": 2.73, "H···H": 2.2, "C···C": 3.45}, "space_group": "P2_1/c", "hall_symbol": "-P 2ybc", "cell_Å_and_degrees": [9.009, 16.088, 16.674, 90.0, 99.325, 90.0], "fractional_sites": "Ta 0.6450 0.2405 0.9304; N 0.8205 0.2442 0.9999; C 0.0923 0.2214 0.0381; C 0.9143 0.1874 0.1340; C 0.9638 0.3366 0.1006; C 0.9410 0.3905 0.8657; C 0.7431 0.4709 0.7764; C 0.7454 0.4677 0.9260; C 0.8739 0.0373 0.9188; C 0.7681 0.0218 0.7720; C 0.9175 0.1482 0.8199; C 0.2795 0.2509 0.8055; C 0.3701 0.4065 0.9187; C 0.3408 0.0887 0.9171; C 0.5276 0.3415 0.0930; C 0.5095 0.1425 0.0896; C 0.9447 0.2475 0.0667; C 0.7750 0.4159 0.8529; C 0.8042 0.0846 0.8422; C 0.6721 0.3381 0.8418; C 0.6568 0.1262 0.8577; C 0.3576 0.2478 0.8919; C 0.4067 0.3181 0.9413; C 0.3927 0.1749 0.9398; C 0.4757 0.2887 0.0197; C 0.4676 0.1998 0.0185; H 0.1181 0.2620 0.9890; H 0.0856 0.1569 0.0157; H 0.1868 0.2256 0.0892; H 0.8152 0.2074 0.1599; H 0.0118 0.1848 0.1834; H 0.8929 0.1242 0.1093; H 0.8601 0.3583 0.1210; H 0.9903 0.3796 0.0536; H 0.0562 0.3393 0.1528; H 0.0135 0.4461 0.8761; H 0.9687 0.3579 0.8118; H 0.9675 0.3487 0.9184; H 0.8158 0.5266 0.7831; H 0.6247 0.4918 0.7657; H 0.7643 0.4368 0.7220; H 0.8235 0.5211 0.9360; H 0.7603 0.4299 0.9818; H 0.6304 0.4928 0.9155; H 0.8938 0.0795 0.9714; H 0.9817 0.0083 0.9110; H 0.7982 0.9872 0.9328; H 0.7195 0.0533 0.7150; H 0.8703 0.9883 0.7611; H 0.6858 0.9752 0.7859; H 0.9513 0.1922 0.8702; H 0.8690 0.1842 0.7656; H 0.0192 0.1168 0.8059; H 0.1572 0.2596 0.8025; H 0.2956 0.1929 0.7727; H 0.3203 0.3030 0.7719; H 0.2510 0.4192 0.9223; H 0.3865 0.4212 0.8562; H 0.4382 0.4498 0.9602; H 0.2251 0.0797 0.9297; H 0.4124 0.0418 0.9526; H 0.3390 0.0753 0.8523; H 0.5801 0.3998 0.0772; H 0.6107 0.3087 0.1376; H 0.4317 0.3584 0.1237; H 0.5638 0.1760 0.1439; H 0.5870 0.0928 0.0774; H 0.4078 0.1121 0.1052; H 0.5601 0.3566 0.8089; H 0.7180 0.2947 0.7992; H 0.5868 0.0763 0.8775; H 0.5913 0.1473 0.7983"}, "gas": {"Ta(C5Me5)(CH2tBu)2(NtBu)": {"search": "The learned potential OrbMol-v2 relaxed 40 shaken starts, with any groups turned, and no other isomer tried. DFT relaxed the shape that it has in the crystal's start, and the potential's lowest. They ended within 0.3 kJ/mol. One ring was then turned halfway to its next atom and it was relaxed again, which gained under 0.3 kJ/mol, if anything.", "ligand_atoms_at_bonding_distance": "Ta has 7 C and 1 N", "dipole_D": 3.14, "structure_Å": "Ta 0.075 0.030 -0.185; N -0.792 -0.942 1.061; C -1.946 -3.096 1.154; C -2.954 -1.046 2.204; C -0.921 -2.108 3.215; C -0.175 1.778 3.214; C 0.273 4.025 2.227; C -1.855 2.829 1.690; C 2.292 -2.872 1.176; C 4.348 -1.522 0.739; C 2.611 -0.651 2.307; C 1.165 2.321 -2.822; C -1.846 2.592 -1.855; C 1.736 -0.752 -3.357; C -3.078 -0.314 -1.573; C -0.785 -2.429 -2.415; C -1.635 -1.778 1.888; C -0.355 2.643 1.962; C 2.834 -1.445 1.013; C 0.338 1.997 0.739; C 2.135 -0.783 -0.198; C 0.243 1.188 -2.497; C -1.092 1.309 -2.007; C 0.522 -0.195 -2.684; C -1.644 -0.007 -1.879; C -0.635 -0.942 -2.284; H -1.014 -3.609 0.871; H -2.526 -2.902 0.239; H -2.536 -3.769 1.797; H -2.756 -0.115 2.755; H -3.610 -1.681 2.821; H -3.488 -0.792 1.277; H -0.678 -1.191 3.771; H 0.013 -2.659 3.035; H -1.574 -2.731 3.847; H -0.700 2.226 4.074; H 0.890 1.681 3.478; H -0.576 0.770 3.042; H -0.196 4.514 3.098; H 0.148 4.689 1.356; H 1.353 3.932 2.430; H -2.360 3.254 2.573; H -2.330 1.863 1.451; H -2.024 3.516 0.846; H 1.198 -2.857 1.275; H 2.722 -3.364 2.064; H 2.545 -3.485 0.293; H 4.779 -0.513 0.635; H 4.876 -2.035 1.561; H 4.550 -2.075 -0.194; H 1.541 -0.593 2.553; H 2.997 0.378 2.208; H 3.137 -1.123 3.154; H 0.987 2.695 -3.847; H 2.221 2.016 -2.765; H 1.024 3.174 -2.141; H -2.237 2.918 -2.836; H -1.210 3.405 -1.473; H -2.703 2.488 -1.177; H 1.844 -1.831 -3.180; H 2.664 -0.263 -3.025; H 1.658 -0.605 -4.449; H -3.493 0.371 -0.818; H -3.207 -1.337 -1.197; H -3.695 -0.213 -2.484; H -1.662 -2.797 -1.867; H 0.094 -2.969 -2.028; H -0.907 -2.716 -3.474; H 0.444 2.770 -0.046; H 1.394 1.755 1.035; H 2.257 -1.478 -1.047; H 2.718 0.120 -0.502"}}}, "run_times": ["r²SCAN single point on a molecule, to choose its spin, in VASP (72 atoms): 50 s on 32 vCPUs (AMD EPYC).", "rev-vdW-DF2 relaxation of a crystal and its cell in VASP (288 atoms): 3,176 s on 32 vCPUs (AMD EPYC).", "single points on a crystal, up to r²SCAN+rVV10, in VASP (288 atoms): 1,129 s on 32 vCPUs (AMD EPYC).", "single points on a crystal, up to PBE0, in VASP (288 atoms): 5,582 s on 32 vCPUs (Intel Xeon).", "rev-vdW-DF2 single point on a molecule in its crystal's shape, in VASP (72 atoms): 113 s on 32 vCPUs (Intel Xeon).", "a search of a molecule's shapes, with the learned potential OrbMol-v2 (72 atoms): 493 s on 8 vCPUs (AMD EPYC).", "rev-vdW-DF2 relaxation of a molecule in VASP, 3 runs (72 atoms): 903 to 976 s each on 32 vCPUs (AMD EPYC).", "single points on a molecule, up to r²SCAN+rVV10, in VASP (72 atoms): 463 s on 32 vCPUs (AMD EPYC).", "single points on a molecule, up to PBE0, in VASP (72 atoms): 231 s on 32 vCPUs (AMD EPYC)."]}